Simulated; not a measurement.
{"formula": "NbRh5In4", "space_group": "P4/mmm", "property": "optical response and colour of a metal", "method": {"name": "r²SCAN", "program": "dft", "known_error": "In our tests on 21 metals, its reflectance near 633 nm missed the measured one by 4 percentage points in the median, but by 19 to 28 in copper, TiN and AuAl₂, and in an earlier test by 38 in VN."}, "notes": ["The spectrum is that of independent particles, without local fields or spin–orbit coupling. The free electrons' damping isn't calculated, but taken as 0.1 eV. The transitions between bands are smeared by 0.1 eV, and their lifetimes, which would smooth peaks and dips, are left out.", "A reflectance is a flat surface's at normal incidence, and the colour is that of its mirror reflection in daylight. They and ε are means over polarisations. The film is free-standing and has that mean ε, and the sunlight is AM1.5G. The sphere is far smaller than the wavelength, and a value for a range is a mean over photon energy.", "The lowest plasmon is taken as the first energy at which ε₁ rises through zero with an ε₂ under 2, or under 5 if that zero is sharp. The strongest peak of energy loss can lie far higher. Over 8 eV ε₁ often grazes zero, so the plasmon can be many eV wide, and another zero could have counted. Its energy hasn't been tested against measurement."], "structure": {"cell": {"a": 3.062, "c": 17.421}, "sites": [["Nb", "1a", 0, 0, 0], ["Rh", "1d", 0.5, 0.5, 0.5], ["Rh", "2h", 0.5, 0.5, 0.0983], ["Rh", "2h", 0.5, 0.5, 0.3017], ["In", "2g", 0, 0, 0.2021], ["In", "2g", 0, 0, 0.401]], "relaxed_in": "r²SCAN", "starting_structure": "a calculated one from the Alexandria database"}, "values": {"unscreened_plasma_energy_of_free_electrons_eV": 4.57, "least_unscreened_plasma_energy_over_polarisations_eV": 4.28, "polarisation_of_plasmon_and_onset": "along c", "lowest_plasmon_eV": 12.38, "interband_onset_eV": null, "reflectance_percent": {"450 nm": 47, "550 nm": 51, "633 nm": 51, "650 nm": 52}, "permittivity_at_633_nm": {"ε1": 2.1, "ε2": 17}, "interband_ε2": {"0.5 eV": 65, "0.75 eV": 41, "1 eV": 24, "1.25 eV": 22, "1.5 eV": 20, "2 eV": 17, "3 eV": 12, "5 eV": 8.6}, "colour_CIELAB": {"L*": 77, "a*": -2, "b*": 4, "C*": 4}, "sunlight_absorbed_by_an_opaque_piece_percent": 42, "daylight_through_a_10_nm_film_percent": 25, "width_of_hyperbolic_range_eV": 0.0, "absorption_of_a_small_sphere_in_water_um2_per_um3": {"400 to 700 nm": 17, "700 to 1350 nm": 5.5}, "mean_interband_ε2_from_800_to_2500_nm": 32}, "ground_state": {"method": "r²SCAN", "program": "dft", "energy_above_hull_meV_per_atom": 39, "magnetic_order": "none"}, "notes_on_the_results": {"notes": ["The free electrons' plasma energy is 4.57 eV (4.3 across c and 5.1 along c). The plasmon is given for light polarised along c, where the crystal conducts best. That polarisation's ε₁ first rises through zero at 2.72 eV, but with an ε₂ of 10 that is too damped to count as a plasmon. The lowest zero that is sharp, or has little loss, is the plasmon at 12.38 eV.", "For light polarised along c, the ε₂ of the transitions between bands is already over 1 at 0.3 eV, the lowest energy that is looked at, so no onset is given. A clear window, in which it stays under 1 just above the plasmon, is looked for only where the plasmon lies under 5 eV.", "At 633 nm, by axis, ε is 5.0 + 20i across c and −3.6 + 11i along c.", "The absorption of a small sphere of it in water has no strong, clear peak between 0.5 and 5 eV, but rises to 44 μm² per μm³ by 5 eV. The sphere's plasmon needs ε₁ near −3.5 and a small ε₂.", "From 0.87 eV to 2.36 eV, ε₁ is negative for one polarisation and positive for another, and that is the widest of several such stretches. But to count as hyperbolic it has to be larger in size than ε₂ in both, and no such range is 0.05 eV wide. Within that stretch it comes nearest at 1.92 eV, where ε is 5.0 + 20i across c and −4.3 + 11i along c."]}, "run_times": {"this_property": ["r²SCAN single point with independent-particle optics (10 atoms, 392 k-points, 158 bands, k·p interpolation between the k-points): 3.0 min on 4 vCPUs (AMD EPYC)."]}}